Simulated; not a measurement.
{"formula": "Cs2ZnI4", "space_group": "Pnma", "property": "electric field gradients and quadrupole couplings", "method": {"name": "r²SCAN+rVV10", "program": "dft", "known_error": "In our tests on 74 crystals, 83 quadrupole couplings of various elements lay typically 10% from the measured ones, and within 25% four times in five, though small ones can be far off."}, "notes": ["The gradients are for atoms at rest. Vzz is the tensor's principal value of largest size. A coupling is the size of eQVzz/h, for the isotope's tabulated quadrupole moment Q (Stone, IAEA, INDC(NDS)-0833, 2021). A site's number counts its element's sites in the structure's order.", "Spin–orbit coupling is left out, which can move the gradients at and beside I. In our tests it moved some heavy elements' by next to nothing, and Bi's in Bi₂Se₃ by over half.", "The remaining notes are on the crystal's structure and ground state.", "The gap of a halide in r²SCAN+rVV10 is typically 25 to 35% too narrow, by our tests.", "With spin–orbit coupling a gap in r²SCAN+rVV10 is usually too narrow, so it needn't be nearer the real one than the gap without."], "caution": "The crystal's structure or ground state is in some doubt; see the notes after the results.", "structure": {"cell": {"a": 10.803, "b": 8.212, "c": 14.241}, "sites": [["Cs", "4c", 0.0258, 0.25, 0.1633], ["Cs", "4c", 0.3684, 0.25, 0.8996], ["Zn", "4c", 0.263, 0.25, 0.578], ["I", "4c", 0.0023, 0.25, 0.8949], ["I", "4c", 0.1882, 0.25, 0.404], ["I", "8d", 0.1685, 0.5088, 0.6539]], "relaxed_in": "r²SCAN+rVV10", "starting_structure": "a calculated one from the Materials Project"}, "values": {"sites": {"Cs1": {"Vzz_1e21_V_per_m2": -3.45, "asymmetry": 0.48, "isotope": "133Cs", "quadrupole_coupling_size_MHz": 0.286, "highest_NQR_line_MHz": 0.06}, "Cs2": {"Vzz_1e21_V_per_m2": 2.2, "asymmetry": 0.15, "isotope": "133Cs", "quadrupole_coupling_size_MHz": 0.183, "highest_NQR_line_MHz": 0.039}, "Zn": {"Vzz_1e21_V_per_m2": 0.52, "asymmetry": 0.41, "isotope": "67Zn", "quadrupole_coupling_size_MHz": 1.54, "highest_NQR_line_MHz": 0.449}, "I1": {"Vzz_1e21_V_per_m2": 32.8, "asymmetry": 0.01, "Vzz_axis": "towards a neighbouring Zn", "isotope": "127I", "quadrupole_coupling_size_MHz": 546, "highest_NQR_line_MHz": 164}, "I2": {"Vzz_1e21_V_per_m2": 32.0, "asymmetry": 0.09, "Vzz_axis": "towards a neighbouring Zn", "isotope": "127I", "quadrupole_coupling_size_MHz": 533, "highest_NQR_line_MHz": 160}, "I3": {"Vzz_1e21_V_per_m2": 30.8, "asymmetry": 0.06, "Vzz_axis": "towards a neighbouring Zn", "isotope": "127I", "quadrupole_coupling_size_MHz": 512, "highest_NQR_line_MHz": 154}}}, "ground_state": {"method": "r²SCAN+rVV10", "program": "dft", "energy_above_hull_meV_per_atom": 0, "magnetic_order": "none"}, "notes_on_the_results": {"notes": ["By Löwdin's projections, I1's p orbital along the axis of Vzz holds 1.72 electrons, and the two across it 1.87 each on average; I2's p orbital along the axis of Vzz holds 1.72 electrons, and the two across it 1.87 each on average; I3's p orbital along the axis of Vzz holds 1.72 electrons, and the two across it 1.86 each on average. These counts move charge from anions to cations, so they compare only between sites with like neighbours, and to about 0.03 electron. In our tests an imbalance of under 0.2 electron followed the gradient poorly.", "The remaining notes are on the crystal's structure and ground state.", "The ground state's band edges weren't searched for again with spin–orbit coupling, so its gap with that may be too wide."]}, "run_times": {"this_property": ["r²SCAN+rVV10 single point with electric field gradients (28 atoms, 36 k-points): 34 s on 16 vCPUs (AMD EPYC).", "r²SCAN+rVV10 single point (28 atoms, 36 k-points): 62 s on 16 vCPUs (AMD EPYC).", "Together these used 26 vCPU-minutes."]}}